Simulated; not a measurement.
{"formula": "Ca4SbAsO", "space_group": "I4mm", "property": "shifts of the vibrations at Γ with pressure", "method": {"name": "harmonic modes at Γ, from force constants by perturbation theory in r²SCAN, in cells with 2% less and more volume, with the shape and atoms relaxed", "program": "The DFT code, with our own scripts for the modes and their slopes", "known_error": "In our tests on 14 insulators without moments, half of 62 measured slopes, all under 10 cm⁻¹ per GPa, were met within 0.4, and nine in ten within 1.1."}, "notes": ["A Grüneisen parameter is −d ln ν/d ln V, and a slope is that times the frequency over the bulk modulus, both at zero pressure and 0 K.", "In our tests, two codes' Grüneisen parameters differed by up to 0.15 for lines above 170 cm⁻¹, and mostly by up to 0.4 for those from 90 to 150, and none under 90 was compared. For a line near 90 cm⁻¹ that pressure softens fast, they were −5.9 and −4.4.", "Polar modes are taken at their transverse frequencies.", "The values leave out spin–orbit coupling.", "The remaining notes are on the crystal's structure and ground state.", "The gap in r²SCAN is typically 20 to 30% too narrow, by our tests.", "With spin–orbit coupling a gap in r²SCAN is usually too narrow, so it needn't be nearer the real one than the gap without."], "values": {"highest_mode_slope_cm-1_per_GPa": 15.9, "highest_mode_gruneisen_parameter": 2.26, "least_gruneisen_parameter_of_modes_from_50_cm-1": -0.3, "modes": [{"frequency_cm-1": 91, "symmetry": "E", "allowed_in": "Raman and infrared", "gruneisen_parameter": 1.0, "slope_cm-1_per_GPa": 1.7, "kinetic_energy_and_motion": "Sb 47%, As 37%"}, {"frequency_cm-1": 112, "symmetry": "E", "allowed_in": "Raman and infrared", "gruneisen_parameter": 2.1, "slope_cm-1_per_GPa": 4.3, "kinetic_energy_and_motion": "Ca 72%, As 23%"}, {"frequency_cm-1": 132, "symmetry": "A1", "allowed_in": "Raman and infrared", "gruneisen_parameter": 0.4, "slope_cm-1_per_GPa": 0.9, "kinetic_energy_and_motion": "Ca 48%, Sb 29%, As 16%"}, {"frequency_cm-1": 142, "symmetry": "E", "allowed_in": "Raman and infrared", "gruneisen_parameter": 2.1, "slope_cm-1_per_GPa": 5.5, "kinetic_energy_and_motion": "Ca 85%"}, {"frequency_cm-1": 146, "symmetry": "B1", "allowed_in": "Raman", "gruneisen_parameter": 1.2, "slope_cm-1_per_GPa": 3.1, "kinetic_energy_and_motion": "Ca 100%"}, {"frequency_cm-1": 150, "symmetry": "E", "allowed_in": "Raman and infrared", "gruneisen_parameter": 1.5, "slope_cm-1_per_GPa": 4.3, "kinetic_energy_and_motion": "Ca 76%"}, {"frequency_cm-1": 154, "symmetry": "A1", "allowed_in": "Raman and infrared", "gruneisen_parameter": 1.8, "slope_cm-1_per_GPa": 5.0, "kinetic_energy_and_motion": "Ca 45%, Sb 38%"}, {"frequency_cm-1": 177, "symmetry": "A1", "allowed_in": "Raman and infrared", "gruneisen_parameter": 1.36, "slope_cm-1_per_GPa": 4.5, "kinetic_energy_and_motion": "As 61%, Ca 38%"}, {"frequency_cm-1": 247, "symmetry": "A1", "allowed_in": "Raman and infrared", "gruneisen_parameter": 0.62, "slope_cm-1_per_GPa": 2.9, "kinetic_energy_and_motion": "Ca 93%"}, {"frequency_cm-1": 253, "symmetry": "E", "allowed_in": "Raman and infrared", "gruneisen_parameter": 0.39, "slope_cm-1_per_GPa": 1.9, "kinetic_energy_and_motion": "Ca 87%"}, {"frequency_cm-1": 327, "symmetry": "A1", "allowed_in": "Raman and infrared", "gruneisen_parameter": -0.3, "slope_cm-1_per_GPa": -1.8, "kinetic_energy_and_motion": "O 66%, Ca 34%"}, {"frequency_cm-1": 378, "symmetry": "E", "allowed_in": "Raman and infrared", "gruneisen_parameter": 2.26, "slope_cm-1_per_GPa": 15.9, "kinetic_energy_and_motion": "O 79%, Ca 21%; stretches Ca–O"}], "bulk_modulus_GPa": 54, "percent_change_of_axes_for_1_percent_of_volume": {"a": 0.29, "c": 0.42}}, "structure": {"cell": {"a": 4.594, "c": 16.121}, "sites": [["Ca", "2a", 0, 0, 0], ["Ca", "2a", 0, 0, 0.3458], ["Ca", "4b", 0, 0.5, 0.1581], ["Sb", "2a", 0, 0, 0.8026], ["As", "2a", 0, 0, 0.5286], ["O", "2a", 0, 0, 0.1462]], "relaxed_in": "r²SCAN", "starting_structure": "a calculated one, made by putting other elements into a structure from the Materials Project or the Crystallography Open Database and relaxing it with the learned potential PET-OMat"}, "ground_state": {"method": "r²SCAN", "program": "dft", "energy_above_hull_meV_per_atom": 1, "magnetic_order": "none"}, "notes_on_the_results": {"notes": ["A separate calculation of its harmonic spectrum, by frozen waves, found no imaginary mode at its own wavevectors."]}, "run_times": {"this_property": ["r²SCAN relaxation in a fixed cell, 5 runs (7 atoms, 243 k-points): from 18 s (2 steps) to 37 s (5 steps) on 4 vCPUs (AMD EPYC), summing to 2.1 min.", "r²SCAN DFPT Γ-point phonons with their ground state, 3 runs (7 atoms, 100 k-points): 15 to 20 s each on 16 vCPUs (Intel Xeon), summing to 50 s.", "Together these used 22 vCPU-minutes."]}}